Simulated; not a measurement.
{"formula": "LaCo2Cu", "space_group": "R-3m", "property": "plasma frequency and Fermi velocity", "method": {"name": "r²SCAN", "program": "The DFT code and BoltzTraP2 26.3.1", "known_error": "In our tests on 28 metals, its plasma frequencies missed the measured ones by 13% in the median and were mostly too high, most of all in the magnets Fe and FeSn, at 1.7 and 2.6 times the measured."}, "notes": ["BoltzTraP2 interpolated the bands from 438 irreducible k-points. The sums over the Fermi surface are at 300 K, without spin–orbit coupling. The plasma frequency is Drude's, unscreened. All electrons are taken to have one mean free path λ, which isn't calculated. Correlations that make electrons heavier are left out.", "These are the figures of the magnetic order that is given, and can change much with that order.", "The remaining notes are on the crystal's structure and ground state.", "r²SCAN puts the magnetic metals Cr, Fe and Co too low in energy beside many of their compounds, so one that has been made can seem unstable, most of all where that element is among its competing phases.", "r²SCAN can give a metal moments that are too large, or that the real one lacks, and can choose the wrong order."], "values": {"plasma_frequency_eV": 3.27, "rms_fermi_velocity_1e5_m_per_s": 3.09, "resistivity_times_mean_free_path_1e-16_ohm_m2": 16.1, "lowest_plasma_frequency_eV": 2.51, "highest_plasma_frequency_eV": 3.59, "resistivity_times_mean_free_path_along_best_axis_1e-16_ohm_m2": 14.5, "resistivity_times_mean_free_path_along_worst_axis_1e-16_ohm_m2": 20.3}, "structure": {"cell": {"a": 4.144, "c": 14.759}, "sites": [["La", "3a", 0, 0, 0], ["Co", "6c", 0, 0, 0.1808], ["Cu", "3b", 0, 0, 0.5]], "relaxed_in": "r²SCAN", "starting_structure": "a calculated one from the Alexandria database"}, "ground_state": {"method": "r²SCAN", "program": "dft", "energy_above_hull_meV_per_atom": 121, "magnetic_order": "antiferromagnetic"}, "notes_on_the_results": {"notes": ["The plasma frequency is 3.59 eV in the ab plane and 2.51 along c, with a root mean square of 3.27. On their own k-mesh, these sums have 0.78 states per eV and atom at the Fermi level.", "The resistivity times λ is 14.5 × 10⁻¹⁶ Ω m² in the ab plane and 20.3 along c, with a harmonic mean of 16.1."]}, "run_times": {"this_property": ["r²SCAN single point with band energies, 5 runs (8 atoms, 2,000 k-points, spin-polarised): from 21 s (bands at 320 k-points) to 60 s (bands at 66 k-points) on 16 vCPUs, summing to 3.4 min.", "BoltzTraP2, band interpolation and Boltzmann transport, 3 runs (8 atoms): from 3 s (8 bands, 66 irreducible k-points) to 5 s (10 bands, 438 irreducible k-points) on 4 vCPUs (AMD EPYC), summing to 12 s.", "Together these used 55 vCPU-minutes."]}}